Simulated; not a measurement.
{"formula": "Zr3Ir2CuGa2Al", "space_group": "Amm2", "property": "Bader charges", "method": {"name": "r²SCAN, with Bader's analysis of the density", "program": "our DFT code", "known_error": "In our tests on over 100 crystals, our DFT code's and VASP's mean charges of an element differed by 0.01 e in the median, and by about 0.3 e at most, in perchlorates, where our DFT code's match a calculation with all the electrons."}, "notes": ["A Bader charge is not an oxidation state: in a salt it's usually smaller, and in an alloy it also counts how the atoms share the space.", "Our own script averages the atoms' charges, and gives any maximum of the density on a bond between two like atoms of a non-metal or metalloid to those atoms.", "Electrons between the atoms, as in an electride, count as an atom's unless the density has a maximum there.", "The values leave out spin–orbit coupling."], "structure": {"cell": {"a": 3.392, "b": 12.525, "c": 7.174}, "sites": [["Zr", "2a", 0, 0, 0], ["Zr", "4d", 0, 0.2004, 0.4054], ["Ir", "4e", 0.5, 0.1642, 0.1084], ["Cu", "2a", 0, 0, 0.6042], ["Ga", "4e", 0.5, 0.1307, 0.7328], ["Al", "2b", 0.5, 0, 0.3451]], "relaxed_in": "r²SCAN", "starting_structure": "a calculated one from the Open Quantum Materials Database"}, "values": {"mean_charges_e": {"Zr": 1.68, "Ir": -2.31, "Cu": -1.36, "Ga": -0.2, "Al": 1.34}, "mean_basin_volumes_Å3": {"Zr": 13.4, "Ir": 25.5, "Cu": 18.4, "Ga": 16.6, "Al": 9.6}}, "ground_state": {"method": "r²SCAN", "program": "our DFT code", "energy_above_hull_meV_per_atom": 14, "magnetic_order": "none"}, "run_times": {"this_property": ["Our DFT code, r²SCAN single point with Bader charges (9 atoms, 576 k-points): 59 s on 4 vCPUs (AMD EPYC)."]}}